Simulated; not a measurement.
{"formula": "La2Y2Ag", "space_group": "I4/mmm", "property": "Bader charges", "method": {"name": "r²SCAN, with Bader's analysis of the density", "program": "our DFT code", "known_error": "In our tests on over 100 crystals, our DFT code's and VASP's mean charges of an element differed by 0.01 e in the median, and by about 0.3 e at most, in perchlorates, where our DFT code's match a calculation with all the electrons."}, "notes": ["A Bader charge is not an oxidation state: in a salt it's usually smaller, and in an alloy it also counts how the atoms share the space.", "Our own script averages the atoms' charges, and gives any maximum of the density on a bond between two like atoms of a non-metal or metalloid to those atoms.", "Electrons between the atoms, as in an electride, count as an atom's unless the density has a maximum there.", "The remaining notes are on the crystal's structure and ground state.", "r²SCAN can give a metal moments that are too large, or that the real one lacks, and can choose the wrong order."], "structure": {"cell": {"a": 3.692, "c": 22.902}, "sites": [["La", "4e", 0, 0, 0.1918], ["Y", "4e", 0, 0, 0.4227], ["Ag", "2a", 0, 0, 0]], "relaxed_in": "r²SCAN", "starting_structure": "a calculated one from the Alexandria database"}, "values": {"mean_charges_e": {"La": -0.01, "Y": 0.96, "Ag": -1.8}, "mean_basin_volumes_Å3": {"La": 36.7, "Y": 24.0, "Ag": 33.8}, "electrons_outside_the_atoms_per_formula_unit": 0.1}, "ground_state": {"method": "r²SCAN", "program": "our DFT code", "energy_above_hull_meV_per_atom": 11, "magnetic_order": "ferromagnetic"}, "notes_on_the_results": {"notes": ["The density has maxima away from the nuclei, whose 0.10 electrons per formula unit belong to no atom."]}, "run_times": {"this_property": ["Our DFT code, r²SCAN single point with Bader charges (5 atoms, 800 k-points, spin-polarised): 47 s on 4 vCPUs (AMD EPYC)."]}}